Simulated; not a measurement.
{"formula": "BaTa2O6", "space_group": "Pmma", "property": "Seebeck coefficient against doping and temperature", "of": {"carriers": "electrons"}, "method": {"name": "Boltzmann equation at a constant relaxation time, on r²SCAN's bands with spin–orbit coupling", "program": "The DFT code and BoltzTraP2 26.3.1", "known_error": "In our only tests with gaps over 1 eV in r²SCAN, on three oxides and TiCoSb, whose gaps reach 2.2 eV, it fell short of all 14 measured coefficients, typically by a third. Our checks add no k-points between the lines that a note describes, so a value can occasionally be off by several times what they show, above all where many bands cross near an edge, as in a supercell."}, "notes": ["Each mass is that of one parabolic band with as many electrons and the same conductivity or Seebeck coefficient.", "While one sign of carrier conducts, the coefficient depends on how the relaxation time changes with energy, and not on its length. The second set of values has scattering in proportion to the density of states, which in doped crystals missed measurements by more, nearly always falling short, and sometimes had the wrong sign.", "The highest power factor is sought among the dopings of 10¹⁷ to 10²¹ per cm³ that give the coefficient the carriers' own sign, and leave the Fermi level within 0.5 eV of the gap.", "Doping only moves the Fermi level in the static crystal's bands, which is crude at 10²¹ per cm³. Phonon drag and polarons are left out, and whether the crystal can be so doped or so heated isn't calculated.", "The remaining notes are on the crystal's structure and ground state.", "In a wide-gap oxide of Ti, V, Nb, Ta, Mo or W, the gap in r²SCAN is typically 0 to 15% below the measured edge of absorption, by our tests."], "caution": "Some of these results are doubtful; see the notes after them.", "values": {"net_doping_per_cm3": [1e+18, 1e+19, 1e+20, 1e+21], "seebeck_coefficient_microvolt_per_K": {"300 K": [-547, -349, -162, -32], "600 K": [-623, -425, -230, -68], "900 K": [-668, -470, -273, -99]}, "seebeck_coefficient_with_scattering_by_density_of_states_microvolt_per_K": {"300 K": [-513, -316, -134, -10], "600 K": [-593, -395, -203, -35], "900 K": [-635, -437, -241, -65]}, "seebeck_coefficient_by_axis_microvolt_per_K": {"a": {"300 K": [-526, -328, -128, -58], "600 K": [-590, -392, -197, -105], "900 K": [-653, -456, -264, -134]}, "b": {"300 K": [-549, -351, -164, -37], "600 K": [-628, -430, -236, -77], "900 K": [-676, -478, -282, -110]}, "c": {"300 K": [-543, -345, -157, -12], "600 K": [-611, -413, -216, -27], "900 K": [-642, -443, -245, -44]}}, "conductivity_over_relaxation_time_1e18_per_ohm_m_s": {"300 K": [0.041, 0.41, 4.1, 34], "600 K": [0.039, 0.39, 3.9, 33], "900 K": [0.037, 0.37, 3.6, 32]}, "conductivity_over_relaxation_time_by_axis_1e18_per_ohm_m_s": {"a": {"300 K": [0.0016, 0.016, 0.15, 0.64], "600 K": [0.0012, 0.012, 0.11, 0.77], "900 K": [0.001, 0.01, 0.096, 0.83]}, "b": {"300 K": [0.088, 0.88, 8.7, 80], "600 K": [0.086, 0.86, 8.5, 79], "900 K": [0.083, 0.83, 8.3, 78]}, "c": {"300 K": [0.035, 0.35, 3.3, 22], "600 K": [0.031, 0.31, 3.0, 19], "900 K": [0.027, 0.27, 2.6, 17]}}, "fermi_level_above_the_conduction_band_bottom_eV": {"300 K": [-0.1, -0.04, 0.03, 0.25], "600 K": [-0.26, -0.14, -0.01, 0.24], "900 K": [-0.43, -0.25, -0.06, 0.22]}, "conductivity_mass_in_electron_masses": {"300 K": [0.68, 0.68, 0.69, 0.82], "600 K": [0.72, 0.72, 0.73, 0.85], "900 K": [0.76, 0.76, 0.77, 0.89]}, "seebeck_mass_in_electron_masses": {"300 K": [1.5, 1.5, 1.5, 1.1], "600 K": [1.4, 1.4, 1.3, 1.2], "900 K": [1.3, 1.3, 1.3, 1.2]}, "highest_power_factor_over_relaxation_time_1e10_W_per_m_K2_s": {"300 K": 11, "600 K": 23, "900 K": 36}, "doping_at_that_power_factor_per_cm3": {"300 K": 1e+20, "600 K": 2e+20, "900 K": 4e+20}, "seebeck_coefficient_at_that_power_factor_microvolt_per_K": {"300 K": -150, "600 K": -162, "900 K": -161}, "gap_of_these_bands_eV": 3.04}, "structure": {"cell": {"a": 10.467, "b": 3.922, "c": 6.194}, "sites": [["Ba", "2e", 0.25, 0, 0.1848], ["Ta", "4j", 0.0759, 0.5, 0.7151], ["O", "2b", 0, 0.5, 0], ["O", "2f", 0.25, 0.5, 0.8377], ["O", "4i", 0.0815, 0, 0.7205], ["O", "4j", 0.1083, 0.5, 0.3975]], "relaxed_in": "r²SCAN", "starting_structure": "a calculated one from the Open Quantum Materials Database"}, "ground_state": {"method": "r²SCAN", "program": "dft", "energy_above_hull_meV_per_atom": 24, "magnetic_order": "none"}, "notes_on_the_results": {"notes": ["The bands have a gap of 3.04 eV, against a gap of 3.07 eV without spin–orbit coupling.", "Within 0.3 eV of their bottom, the conduction bands have minima at the zone-boundary point k = (0, 0, 0.5) (one valley) and at the zone-boundary point k = (0.5, 0, 0.5) (one valley, 0.02 eV higher). Here k is in the reciprocal axes of the conventional cell. Valleys with a barrier of under 15 meV between them count as one. Where two bands cross, the interpolation can make the crossing look like a valley.", "The sums count the calculated bands' states within 1.2 eV of the band edges, with BoltzTraP2's limit on the Fermi function's argument (fd._FD_XMAX) set to 60. For the second set, our script finds the mean squared velocity at each energy in bins of 0.005 meV, on up to eight randomly shifted k-meshes.", "BoltzTraP2 interpolated the bands from 400 k-points that symmetry leaves distinct, and misses further points near the edges by about 1 meV. The crystal's lattice planes lie up to 10.5 Å apart, so each k-point near a band edge was put on a line of 12 across the zone, at right angles to those planes. As a check, the sums were repeated with lines of half as many, and with a Fourier series that is smoother from one line to the next, each time with other random shifts. That changes the given tables of Seebeck coefficients and conductivities by 1% or less, with a coefficient's size taken as at least 86 μV/K and at most 500.", "The values without an axis are for grains of all orientations side by side. It can conduct under 5% as well along a as it does at best, so the coefficient there is of little use.", "The remaining notes are on the crystal's structure and ground state.", "The crystal lies 24 meV per atom above another structure of this formula, one built by analogy with a form of BaNb₂O₆, in space group Pbam."]}, "run_times": {"this_property": ["r²SCAN+SOC single point with band energies, 3 runs (18 atoms, 40 k-points): from 17 s (bands at 36 k-points) to 68 s (bands at 161 k-points) on 16 vCPUs (AMD EPYC), summing to 1.9 min.", "r²SCAN+SOC single point with band energies (18 atoms, 40 k-points, bands at 165 k-points): 1.8 min on 16 vCPUs (Intel Xeon).", "BoltzTraP2, band interpolation and Boltzmann transport, 3 runs (18 atoms, 16 bands): from 13 s to 19 s (both of those: 400 irreducible k-points) on 4 vCPUs (AMD EPYC), summing to 47 s.", "BoltzTraP2, band interpolation and search for valleys (18 atoms, 16 bands, 241 irreducible k-points): 2 s on 4 vCPUs (AMD EPYC).", "Together these used 62 vCPU-minutes."]}}